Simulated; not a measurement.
{"fragment": "SiHCH3", "formula": "SiCH4", "face": "tetragonal MoSi₂(110)", "about": "Part of a network of reactions for the thermal atomic layer deposition of MoSi2 on itself. The slab was cut from the crystal at rev-vdW-DF2's lattice (a = 3.215, c = 7.867 Å), and is 6.8 Å thick, with its lowest 50% of atoms held and Mo and Si outermost. In rev-vdW-DF2 its surface energy is 8% above that of the lowest face that was tried, (112), at chemical potentials midway between those of the film's equilibria with its two neighbouring solids. In rev-vdW-DF2's tests of this slab with Cl, CO and an adatom, a finer k-mesh than the energies' moved an energy of adsorption by up to 0.005 eV (0.2%), a wider cell (where the site was the same) by 0.007 eV (0.3%), and more held layers by 0.04 eV (2.1%), where the percentages are of those energies' mean size. The film is taken to be this form of the crystal, though it may grow in another, or be amorphous.", "method": "Plane-wave PAW DFT. rev-vdW-DF2 made the structures and vibrations, from starts that learned potentials proposed, and r²SCAN+rVV10, optB88-vdW and RPBE are single points on those structures. optB88-vdW is close kin to rev-vdW-DF2, so their agreement shows little, and RPBE has no dispersion, so it binds large fragments too weakly. A star marks what is adsorbed. Each fragment is alone in its cell on a clean face, where a film that grows is crowded and rough. Energies are electronic, with no zero-point energy unless they say so. The slab is Mo28Si56, with its lowest 42 atoms held, in a cell of 1.25 nm² by 25 Å, with a dipole correction. Its k-mesh is 2×2 shifted for structures and 3×3 for energies, which are extrapolated from a Gaussian smearing of 0.2 eV. Each energy had a search for lower electronic states. rev-vdW-DF2's also tested for a magnet, and the other methods have spin only where it found one. Free molecules and solids were relaxed in rev-vdW-DF2 too, in cells and meshes of their own, and each method has one cutoff for them and the slab. Atoms count as bonded within 1.22 times the sum of their covalent radii plus 0.1 Å, and hollows of different stacking aren't told apart. Wavenumbers are with the slab held still, so by the reduced mass the stretch of a bond to one of its atoms is too low, by up to about half where that atom is much the lighter.", "search": "The learned potential PET-MAD relaxed 40 starts, which were made by docking it at random sites. It then tried 16 changes to the lowest. Another learned potential relaxed 96 more starts. DFT relaxed 5 of the proposed structures.", "known_errors": ["Against 9 binding energies of H, O and small molecules on Ru, Rh and Ir, derived from measurements, the mean absolute error was 0.33 eV (29% of the mean size) in rev-vdW-DF2, 0.49 (43%) in r²SCAN+rVV10, 0.33 (29%) in optB88-vdW and 0.29 (25%) in RPBE. In rev-vdW-DF2, all of them were too strong. RPBE's error is mostly that of NH₃ and two alkanes, which it binds too weakly or not at all. In rev-vdW-DF2, 7 differences between them of over 0.2 eV (0.61 on average) were 25% off, and 100% had the right sign. So rev-vdW-DF2 missed our pass mark (0.2 eV and 25%, with differences under 50% off and 85% right in sign). Trends between faces are barely tested. No measured case had a halogen, a precursor or a large ligand, or was on Mo or a compound.", "A random 75 early fragments were searched again, about three times as hard and from another seed. In rev-vdW-DF2 that found a state over 0.1 eV lower (3% of a mean formation energy) in 6 of them, by at most 0.8 eV. The larger ones among them had had about 50 to 65 starts on PET-MAD, where later ones have 112."], "first_starts_that_became_something_else_on_PET-MAD": {"SiCH3* + H*": 12}, "formation_energy_eV": {"reaction": "CH4(g) + SiH4(g) → SiHCH3* + 2 H2(g)", "rev-vdW-DF2": -0.93, "r²SCAN+rVV10": -0.98, "optB88-vdW": -0.8, "RPBE": -0.31, "range": "0.67 eV, 89% of their mean size (0.18 eV without RPBE)", "signs": "agree"}, "in_rev-vdW-DF2": {"bonded": "Si to 1 Mo and 2 Si; H to 1 Mo", "bonds_to_the_slab_Å": {"Si5–Si(s)": [2.28, 2.28], "Si5–Mo(s)": [2.62], "H6–Mo(s)": [1.83]}, "own_bonds_Å": {"C1–H2": 1.1, "C1–H3": 1.1, "C1–H4": 1.1, "C1–Si5": 1.88, "Si5–H6": 1.81}, "bader_charge_e": -0.24, "bader_charges_e": {"C1": -0.71, "H2": 0.03, "H3": 0.03, "H4": 0.03, "Si5": 0.83, "H6": -0.46}, "work_function_eV": {"clean": 4.45, "with_it": 4.16}, "d_band_centre_of_the_bonded_atoms_when_clean_eV": -0.11, "largest_move_of_a_slab_atom_Å": 0.2, "wavenumbers_cm-1": "81 104 118 193 287 290 441 711 739 743 794 1222 1396 1401 1528 2943 3022 3042", "poses_and_their_eV_above_it_on_the_structures_mesh": [["Si to 1 Mo and 2 Si; H to 1 Mo", 0.0], ["Si to 2 Mo and 2 Si; H to 1 Mo", 0.26], ["Si to 1 Mo and 2 Si", 0.52], ["Si to 1 Mo and 2 Si", 0.53]], "structure_Å": "C1 0.00 0.00 3.59; H2 -0.98 -0.27 4.01; H3 0.23 1.04 3.85; H4 0.77 -0.66 4.02; Si5 -0.04 -0.21 1.72; H6 -0.40 -1.99 1.79; Si(s) 1.47 -0.06 0.02; Si(s) -1.39 0.49 0.02; Mo(s) -0.41 -2.12 -0.03"}, "run_times": ["a search for a fragment's poses with the learned potential PET-MAD (90 atoms): 309 s on 16 vCPUs (Intel Xeon).", "relaxations with a learned potential, and not DFT (90 atoms): 13 s on one shared H100.", "rev-vdW-DF2 relaxation of a slab, 6 runs (84 to 90 atoms): 23 to 243 s each on 16 vCPUs (AMD EPYC, Intel Xeon).", "rev-vdW-DF2 single point on a slab, with a search for lower electronic states, 3 runs (84 to 90 atoms): 23 to 313 s each on 16 vCPUs (AMD EPYC).", "r²SCAN+rVV10 single point on a slab, with a search for lower electronic states, 2 runs (84 to 90 atoms): 89 to 289 s each on 16 vCPUs (AMD EPYC, Intel Xeon).", "optB88-vdW single point on a slab, with a search for lower electronic states, 2 runs (84 to 90 atoms): 34 to 48 s each on 16 vCPUs (AMD EPYC).", "RPBE single point on a slab, with a search for lower electronic states, 2 runs (84 to 90 atoms): 37 to 40 s each on 16 vCPUs (AMD EPYC).", "rev-vdW-DF2 force constants of an adsorbate by finite differences in the DFT code (90 atoms): 469 s on 16 vCPUs (AMD EPYC)."]}